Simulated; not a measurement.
{"formula": "C12H12CoN8", "space_group": "P2_1/c", "property": "refractive index and optical absorption", "method": {"name": "r²SCAN+rVV10 by independent particles, moved to HSE06's gap, without excitons, local fields, phonons or spin–orbit coupling", "program": "dft", "known_error": "We have no test on magnets, and in our tests on 54 other crystals with direct gaps over 1.2 eV, it missed the refractive index measured below the gap by 3% on average."}, "notes": ["HSE06 can open a false gap in a magnetic chalcogenide, pnictide or intermetallic compound of V, Cr, Fe, Co or Ni that is really a metal, or make a real gap far too wide: in one of our tests three times the measured one.", "The onsets share the error of HSE06's gap. In our tests on 44 magnetic insulators of 3d metals, HSE06 missed the measured gap, mostly an edge of absorption, by 0.7 eV on average, and was usually too wide.", "The remaining notes are on the crystal's structure and ground state.", "r²SCAN makes azides too stable beside N₂. So an azide can seem stable though the real one would release energy by giving off N₂.", "Without a U, the gap in r²SCAN+rVV10 of a compound with moments on an open d shell can be several times too narrow.", "r²SCAN+rVV10 can choose the wrong magnetic order, or give one to a crystal that really has none."], "caution": "Some of these results are doubtful; see the notes after them.", "structure": {"cell": {"a": 11.392, "b": 5.379, "c": 10.294, "beta": 108.43}, "sites": [["Co", "2a", 0, 0, 0], ["C", "4e", 0.2596, 0.171, 0.1946], ["C", "4e", 0.291, 0.1755, 0.8093], ["C", "4e", 0.325, 0.5505, 0.7007], ["C", "4e", 0.385, 0.2583, 0.4272], ["C", "4e", 0.4191, 0.6146, 0.8188], ["C", "4e", 0.4509, 0.0357, 0.4365], ["N", "4e", 0.0507, 0.7234, 0.675], ["N", "4e", 0.073, 0.7327, 0.7938], ["N", "4e", 0.0994, 0.7452, 0.4136], ["N", "4e", 0.1622, 0.2366, 0.0747], ["H", "4e", 0.1318, 0.0864, 0.5802], ["H", "4e", 0.1912, 0.2307, -0.0093], ["H", "4e", 0.2441, -0.0008, 0.8052], ["H", "4e", 0.301, 0.6738, 0.6127], ["H", "4e", 0.4074, 0.114, 0.0128], ["H", "4e", 0.4678, 0.7869, 0.8175]], "relaxed_in": "r²SCAN+rVV10", "starting_structure": "a measured one from the Crystallography Open Database"}, "values": {"refractive_index_at_long_wavelengths": 1.89, "electronic_permittivity": 3.56, "refractive_index_at_589_nm": 1.94, "refractive_index_at_589_nm_by_polarisation": {"at 9° from a": 1.71, "along b": 1.77, "nearly perpendicular to the ab plane": 2.29}, "birefringence_at_long_wavelengths": 0.526, "birefringence_at_589_nm": 0.578, "abbe_number": 22, "onset_of_direct_absorption_at_1_per_μm_eV": 3.55, "onset_above_band_gap_eV": 0.08, "onset_of_direct_absorption_at_10_per_μm_eV": 4.73, "direct_absorption_at_589_nm_per_μm": 0, "efficiency_of_an_ideal_solar_cell_0.5_μm_thick_by_direct_absorption_percent": 0.9}, "ground_state": {"method": "r²SCAN+rVV10", "program": "dft", "energy_above_hull_meV_per_atom": 241, "magnetic_order": "antiferromagnetic"}, "notes_on_the_results": {"notes": ["Every transition is moved up by 2.22 eV, which makes the least direct gap 3.52 eV, as in HSE06. The band gap in HSE06 is 3.48 eV, and without phonons nothing is absorbed between the two.", "The transition across r²SCAN+rVV10's least direct gap is forbidden or nearly so: its Kane energy 2|p|²/m is under 0.01 eV. The first transition at that point whose mean Kane energy is 1 eV or more lies 1.44 eV higher.", "Some polarisation reaches 1 per μm at 3.53 eV, and at 4.30 eV all of them do, a spread of 0.77 eV. The first polarisation lies along c and the last nearly perpendicular to the bc plane, 82° apart.", "Up to 11 eV, the mean ε₂, smoothed by 0.1 eV, has peaks of 0.57 at 4.3 eV, 3.4 at 5.5 eV, 4.6 at 7.2 eV and 3.8 at 8.4 eV.", "The shift exceeds the gap that it corrects, so the strength of the absorption near the edge is uncertain. Where that absorption is strong, the index is uncertain too, even at long wavelengths. In a magnet one shift for all transitions is crude, and those within an ion's own shell, which colour many such crystals, are missing.", "The remaining notes are on the crystal's structure and ground state.", "Its volume ends 6% smaller than in the measured structure from which it began.", "Against the structure on which the magnetic orders were first compared, the lowest one's relaxation strains the crystal by up to 1.3% and shifts atoms by up to 0.09 Å."]}, "run_times": {"this_property": ["HSE06 single point with band energies (132 atoms, 6 k-points, bands at 3 k-points, spin-polarised): 2.1 min on 32 vCPUs (AMD EPYC).", "r²SCAN+rVV10 single point with independent-particle optics (132 atoms, 40 k-points, 20-point k-mesh for the optics, 555 bands, k·p interpolation between the k-points, spin-polarised): 4.5 min on 16 vCPUs (AMD EPYC).", "r²SCAN+rVV10 single point with independent-particle optics (132 atoms, 40 k-points, 1 k-point for the optics, 175 empty bands, spin-polarised): 7.5 min on 16 vCPUs (AMD EPYC).", "Together these used 4.3 vCPU-hours."]}}